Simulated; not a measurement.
{"conductor": "Nb (bcc)", "space_group": "Im-3m (229)", "shape": "a free-standing (111) film", "atoms_in_the_bare_cut's_repeat": "Nb31", "nominal_thickness_nm_at_r²SCAN's_lattice": 2.97, "series": ["The (111) films of Nb (bcc)", "Conductors' bare films of about 3 nm in thickness"], "about": "The ballistic conductance counts the channels that are open along the current, with the atoms at rest. It's the most that this perfect periodic structure could pass, with ideal contacts, and isn't a resistivity: a real line conducts far less once it's longer than a mean free path, and roughness can scatter its surface's states most.", "method": "Plane-wave PAW DFT in VASP, in r²SCAN, PBEsol, RPBE and PBEsol+SOC, at 450 eV, with the datasets Nb_pv, about 15 Å of vacuum and no dipole correction. The structure is r²SCAN's, and in PBEsol and RPBE it's scaled evenly to that method's own bulk volume, without being relaxed again. PBEsol+SOC adds spin–orbit coupling to PBEsol's converged potential, without further self-consistency. The self-consistent run, which gives the work function, has a Gaussian smearing of 0.06 eV, and k-points that span 60 Å or more. In its fixed potential we took the bands and their slopes at 44 k-points in r²SCAN. Our own script then continued each level linearly across its cell of that mesh, found the chemical potential at 300 K, and averaged the number of open channels over the electrons' energies. The bulk's values are calculated likewise, along the same direction. The nominal thickness is that of a layer that holds the conductor's atoms at the bulk's mean volume for an atom. The excess energy is at 0 K, over as much of the bulk crystal as its atoms make. 1 fΩ m² is 10⁻¹⁵ Ω m², and one quantum is 77.5 µS.", "structure_found_by": "It's a flat cut through the crystal. It keeps r²SCAN's bulk lattice along its plane, in the shortest repeat. PBEsol relaxed all its atoms, both as cut and from a shaken start with no symmetry. The shaken one ended no lower, to within 9 meV, so r²SCAN then relaxed the other. Longer repeats and other packings weren't searched, so it needn't be the lowest form, and a real film might reconstruct or break up. r²SCAN's relaxation has 0.1 eV of smearing, and k-points that span 40 Å or more. With those it also tried a start with parallel moments and one with mixed signs. Moments lowered it, but were all under 0.1 μB once it had relaxed again. r²SCAN's final run at that structure had no spin and a conductance along [10-1] of 0.73 per fΩ m². Another start ended 12 meV lower, with a largest moment of 0.49 μB and a conductance along [10-1] of 0.697 per fΩ m². We then relaxed it once more, from that other start, with the final run's settings, and with each stage taking the last one's density. It then lay 14 meV below the first of those two states. The results are all at this last structure, where the other methods start from its moments, and take a start from larger ones only if it ends over 3 meV lower. Another magnetic order may be lower still.", "tests": "Our sums gave free electrons' exact conductance within 1% in one, two and three dimensions, but they can miscount at a node or a small gap, usually upwards, unless the mesh there is very fine. Several metals' bulk conductances are within about 1% of those that a second code, our DFT code, gave by another method, and CoSi's and CuAl2's within 3%. A finer mesh moved most tested bulks' by at most about 1%. In seven films, of Cu, Ru, Mo, NiAl, MoP, CoSi and NbAs, a cutoff of 600 eV, 5 Å more vacuum, denser k-points or a finer mesh for the bands moved r²SCAN's conductance by at most 1.1%, its excess energy by 0.4% and its work function by 0.03 eV (0.7%). ", "lab_check": "The conductance hasn't been checked against measurements. The work functions missed our check, on 24 clean faces of ten elements, in films of 1.5 nm or more, against Derry, Kern and Worth's recommended values (as arXiv:1902.07811 quotes them). On average r²SCAN's were 0.28 eV (5.9%) off, PBEsol's 0.20 eV (4.2%) and RPBE's 0.41 eV (8.7%), mostly too low, where our mark was 5%. Their changes between faces were 38 to 43% off, against a mark of 35%, though about 89% had the right sign.", "doubts": ["Some of these results are doubtful; see the notes after them."], "results": {"r²SCAN": {"ballistic_conductance_along": {"[10-1]": {"in_quanta_of_2e2_over_h_per_nm_of_width": 26.6, "per_area_of_the_cross_section_per_fOhm_m2": 0.693, "the_bulk's_per_fOhm_m2": 1.85, "over_the_bulk's": 0.376, "quanta_with_the_chemical_potential_shifted_by_eV": {"-0.2": 33.0, "-0.1": 29.2, "+0.1": 26.0, "+0.2": 23.1}, "percent_in_the_up_spin": 50}, "[1-21]": {"in_quanta_of_2e2_over_h_per_nm_of_width": 26.7, "per_area_of_the_cross_section_per_fOhm_m2": 0.697, "the_bulk's_per_fOhm_m2": 1.86, "over_the_bulk's": 0.375, "quanta_with_the_chemical_potential_shifted_by_eV": {"-0.2": 33.2, "-0.1": 29.5, "+0.1": 25.8, "+0.2": 23.1}, "percent_in_the_up_spin": 50}}, "density_of_states_at_the_chemical_potential_per_eV_and_atom_of_the_conductor": 1.26, "the_bulk's_density_of_states": 1.43, "work_function_eV": 3.82, "excess_energy_eV_per_atom": 0.19, "excess_energy_per_nominal_surface_J_m2": 2.48, "moments_in_the_atoms'_spheres_muB": {"least": -0.52, "most": 0.52, "sum": 0.0}}, "PBEsol": {"lengths_scaled_by": 0.9894, "ballistic_conductance_along": {"[10-1]": {"in_quanta_of_2e2_over_h_per_nm_of_width": 28.4, "per_area_of_the_cross_section_per_fOhm_m2": 0.749, "the_bulk's_per_fOhm_m2": 1.91, "over_the_bulk's": 0.391, "quanta_with_the_chemical_potential_shifted_by_eV": {"-0.2": 35.5, "-0.1": 30.9, "+0.1": 26.9, "+0.2": 27.0}}, "[1-21]": {"in_quanta_of_2e2_over_h_per_nm_of_width": 28.7, "per_area_of_the_cross_section_per_fOhm_m2": 0.757, "the_bulk's_per_fOhm_m2": 1.93, "over_the_bulk's": 0.393, "quanta_with_the_chemical_potential_shifted_by_eV": {"-0.2": 35.3, "-0.1": 30.8, "+0.1": 27.0, "+0.2": 26.6}}}, "density_of_states_at_the_chemical_potential_per_eV_and_atom_of_the_conductor": 1.37, "the_bulk's_density_of_states": 1.44, "work_function_eV": 3.92, "excess_energy_eV_per_atom": 0.196, "excess_energy_per_nominal_surface_J_m2": 2.61, "moments_in_the_atoms'_spheres_muB": "none"}, "RPBE": {"lengths_scaled_by": 1.0061, "ballistic_conductance_along": {"[10-1]": {"in_quanta_of_2e2_over_h_per_nm_of_width": 27.0, "per_area_of_the_cross_section_per_fOhm_m2": 0.7, "the_bulk's_per_fOhm_m2": 1.83, "over_the_bulk's": 0.382, "quanta_with_the_chemical_potential_shifted_by_eV": {"-0.2": 34.5, "-0.1": 31.2, "+0.1": 26.6, "+0.2": 24.6}}, "[1-21]": {"in_quanta_of_2e2_over_h_per_nm_of_width": 27.4, "per_area_of_the_cross_section_per_fOhm_m2": 0.71, "the_bulk's_per_fOhm_m2": 1.85, "over_the_bulk's": 0.385, "quanta_with_the_chemical_potential_shifted_by_eV": {"-0.2": 34.8, "-0.1": 31.3, "+0.1": 26.5, "+0.2": 24.4}}}, "density_of_states_at_the_chemical_potential_per_eV_and_atom_of_the_conductor": 1.43, "the_bulk's_density_of_states": 1.55, "work_function_eV": 3.66, "excess_energy_eV_per_atom": 0.17, "excess_energy_per_nominal_surface_J_m2": 2.18, "moments_in_the_atoms'_spheres_muB": "none"}, "PBEsol+SOC": {"lengths_scaled_by": 0.9894, "ballistic_conductance_along": {"[10-1]": {"in_quanta_of_2e2_over_h_per_nm_of_width": 28.1, "per_area_of_the_cross_section_per_fOhm_m2": 0.741, "the_bulk's_per_fOhm_m2": 1.91, "over_the_bulk's": 0.388, "quanta_with_the_chemical_potential_shifted_by_eV": {"-0.2": 35.2, "-0.1": 30.6, "+0.1": 26.5, "+0.2": 26.6}}, "[1-21]": {"in_quanta_of_2e2_over_h_per_nm_of_width": 28.3, "per_area_of_the_cross_section_per_fOhm_m2": 0.747, "the_bulk's_per_fOhm_m2": 1.92, "over_the_bulk's": 0.388, "quanta_with_the_chemical_potential_shifted_by_eV": {"-0.2": 34.9, "-0.1": 30.5, "+0.1": 26.5, "+0.2": 26.2}}}, "density_of_states_at_the_chemical_potential_per_eV_and_atom_of_the_conductor": 1.37, "the_bulk's_density_of_states": 1.45}}, "agreement_on_the_conductance_per_area": {"[10-1]": {"range_across_methods_as_percent_of_their_mean": 8, "it_is": "below the bulk's in every method"}, "[1-21]": {"range_across_methods_as_percent_of_their_mean": 8, "it_is": "below the bulk's in every method"}}, "inside_the_film": {"about": "In r²SCAN. The shares of the conductance along [10-1] weigh each state by its projections on the atoms' spheres, which favour d orbitals.", "layers": 31, "spacings_of_the_top_layers_in_the_bulk_and_here_A": [[0.958, 0.692], [0.958, 0.817], [0.958, 1.097]], "percent_of_the_conductance_by_layer_from_the_top": [["Nb", 2.9], ["Nb", 2.9], ["Nb", 2.0], ["Nb", 2.5], ["Nb", 2.5], ["Nb", 2.8], ["Nb", 3.5], ["Nb", 3.4], ["Nb", 3.6], ["Nb", 3.7], ["Nb", 3.7], ["Nb", 3.7], ["Nb", 3.6], ["Nb", 3.7], ["Nb", 3.7], ["Nb", 3.9], ["Nb", 3.7], ["Nb", 3.7], ["Nb", 3.6], ["Nb", 3.7], ["Nb", 3.7], ["Nb", 3.7], ["Nb", 3.6], ["Nb", 3.4], ["Nb", 3.5], ["Nb", 2.8], ["Nb", 2.5], ["Nb", 2.5], ["Nb", 2.0], ["Nb", 2.9], ["Nb", 2.9]], "surface_states": {"about": "States with over three quarters of their weight within 5 Å of the outermost atoms. We haven't tested which of them are topological.", "percent_of_the_conductance": 0, "percent_of_the_atoms_that_lie_there": 39}}, "structure_in_r²SCAN": {"repeat_A": [[4.695, 0.0, 0.0], [2.3475, 4.066, 0.0]], "currents'_directions": {"[10-1]": [1.0, 0.0, 0.0], "[1-21]": [0.0, -1.0, 0.0]}, "atoms_A": [["Nb", 0.0, 0.0, 7.861], ["Nb", 4.695, 2.711, 8.552], ["Nb", 2.347, 1.355, 9.37], ["Nb", 0.0, 0.0, 10.466], ["Nb", 4.695, 2.711, 11.346], ["Nb", 2.347, 1.355, 12.306], ["Nb", 0.0, 0.0, 13.276], ["Nb", 4.695, 2.711, 14.198], ["Nb", 2.347, 1.355, 15.182], ["Nb", 0.0, 0.0, 16.157], ["Nb", 4.695, 2.711, 17.109], ["Nb", 2.347, 1.355, 18.06], ["Nb", 0.0, 0.0, 19.016], ["Nb", 4.695, 2.711, 19.98], ["Nb", 2.347, 1.355, 20.942], ["Nb", 0.0, 0.0, 21.9], ["Nb", 4.695, 2.711, 22.858], ["Nb", 2.347, 1.355, 23.82], ["Nb", 0.0, 0.0, 24.784], ["Nb", 4.695, 2.711, 25.74], ["Nb", 2.347, 1.355, 26.691], ["Nb", 0.0, 0.0, 27.643], ["Nb", 4.695, 2.711, 28.618], ["Nb", 2.347, 1.355, 29.602], ["Nb", 0.0, 0.0, 30.524], ["Nb", 4.695, 2.711, 31.494], ["Nb", 2.347, 1.355, 32.454], ["Nb", 0.0, 0.0, 33.334], ["Nb", 4.695, 2.711, 34.43], ["Nb", 2.347, 1.355, 35.247], ["Nb", 0.0, 0.0, 35.939]], "their_moments_muB": [0.52, 0.17, -0.19, 0.04, -0.07, 0.0, -0.01, -0.02, 0.02, 0.02, 0.01, -0.01, -0.02, 0.0, 0.0, 0.0, 0.0, 0.0, 0.02, 0.01, -0.01, -0.02, -0.02, 0.02, 0.01, 0.0, 0.07, -0.04, 0.19, -0.17, -0.52]}, "notes_on_the_results": {"doubts": ["It has moments in r²SCAN, unlike the bulk in these runs. r²SCAN tends to overestimate a metal's moments, so they may be too large or spurious.", "The methods differ by over half on the largest moment, which is part of their spread.", "In r²SCAN two starts ended in different states of the spins, and this is the lowest that we found."]}, "run_times": ["r²SCAN relaxation of a bulk crystal, in VASP, 2 runs (1 atoms): 17 to 34 s each on 16 vCPUs (AMD EPYC).", "r²SCAN bands of a bulk crystal, in VASP (1 atoms): 292 s on 16 vCPUs (Intel Xeon).", "PBEsol relaxation of a bulk crystal, in VASP, 2 runs (1 atoms): 4 to 11 s each on 16 vCPUs (AMD EPYC).", "PBEsol bands of a bulk crystal, in VASP (1 atoms): 96 s on 16 vCPUs (AMD EPYC).", "RPBE relaxation of a bulk crystal, in VASP, 2 runs (1 atoms): 6 to 15 s each on 16 vCPUs (AMD EPYC, Intel Xeon).", "RPBE bands of a bulk crystal, in VASP (1 atoms): 129 s on 16 vCPUs (AMD EPYC).", "PBEsol bands with spin–orbit coupling of a bulk crystal, in VASP (1 atoms): 426 s on 16 vCPUs (AMD EPYC).", "PBEsol relaxation of a film, in VASP, which ended unfinished (31 atoms): 11,937 s on 32 vCPUs (AMD EPYC).", "PBEsol relaxation of a film, in VASP, 2 runs (31 atoms): 1,638 to 6,166 s each on 32 vCPUs (AMD EPYC).", "r²SCAN relaxation of a film, in VASP, 2 runs (31 atoms): 3,730 to 11,486 s each on 32 vCPUs (AMD EPYC).", "r²SCAN single point of a film, in VASP, 4 runs (31 atoms): 4,548 to 50,086 s each on 32 vCPUs (AMD EPYC, Intel Xeon).", "r²SCAN bands of a film, in VASP, 2 runs (31 atoms): 5,920 to 30,039 s each on 32 vCPUs (AMD EPYC).", "r²SCAN single point of a bulk crystal, in VASP (1 atoms): 42 s on 16 vCPUs (AMD EPYC).", "PBEsol bands of a film, in VASP, 2 runs (31 atoms): 1,637 to 3,138 s each on 32 vCPUs (Intel Xeon).", "PBEsol single point of a bulk crystal, in VASP (1 atoms): 18 s on 16 vCPUs (AMD EPYC).", "RPBE bands of a film, in VASP, 2 runs (31 atoms): 1,823 to 6,346 s each on 32 vCPUs (AMD EPYC).", "RPBE single point of a bulk crystal, in VASP (1 atoms): 16 s on 16 vCPUs (AMD EPYC).", "PBEsol bands with spin–orbit coupling of a film, in VASP, 2 runs (31 atoms): 4,659 to 4,979 s each on 32 vCPUs (AMD EPYC, Intel Xeon).", "r²SCAN relaxation and then bands of a film, in VASP (31 atoms): 32,664 s on 32 vCPUs (AMD EPYC).", "PBEsol single point of a film, in VASP (31 atoms): 1,428 s on 32 vCPUs (Intel Xeon).", "RPBE single point of a film, in VASP (31 atoms): 3,938 s on 32 vCPUs (Intel Xeon)."]}